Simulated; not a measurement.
{"formula": "C2H6N4S2", "space_group": "C2/c", "property": "Bader charges", "method": {"name": "r²SCAN+rVV10, with Bader's analysis of the density", "program": "our DFT code", "known_error": "In our tests on over 100 crystals, our DFT code's and VASP's mean charges of an element differed by 0.01 e in the median, and by about 0.3 e at most, in perchlorates, where our DFT code's match a calculation with all the electrons."}, "notes": ["Sites are numbered by element in the order of the structure's list, and are given only where an element's atoms differ by 0.05 e or more.", "A Bader charge is not an oxidation state: in a salt it's usually smaller, and in an alloy it also counts how the atoms share the space.", "Our own script averages the atoms' charges, and gives any maximum of the density on a bond between two like atoms of a non-metal or metalloid to those atoms.", "The remaining notes are on the crystal's structure and ground state.", "In a crystal of molecules, the gap in r²SCAN+rVV10 was typically 35 to 45% narrower than by G₀W₀ in our tests."], "caution": "The crystal's structure or ground state is in some doubt; see the notes after the results.", "structure": {"cell": {"a": 20.8, "b": 4.442, "c": 13.78, "beta": 108.79}, "sites": [["C", "8f", 0.1084, 0.1554, 0.0005], ["C", "8f", 0.1429, 0.205, 0.2423], ["H", "8f", 0.0439, 0.2993, 0.1615], ["H", "8f", 0.0571, 0.1239, 0.5696], ["H", "8f", 0.0793, 0.4943, 0.7731], ["H", "8f", 0.1708, 0.4453, 0.9603], ["H", "8f", 0.2032, 0.3073, 0.0847], ["H", "8f", 0.1937, 0.1192, 0.689], ["N", "8f", 0.0861, 0.3647, 0.2189], ["N", "8f", 0.1029, -0.0255, 0.077], ["N", "8f", 0.1489, -0.005, 0.1745], ["N", "8f", 0.1643, 0.3169, 0.0178], ["S", "8f", 0.0444, 0.1606, 0.887], ["S", "8f", 0.2083, 0.2515, 0.3526]], "relaxed_in": "r²SCAN+rVV10", "starting_structure": "a measured one from the Crystallography Open Database"}, "values": {"mean_charges_e": {"C": 0.88, "H": 0.48, "N": -1.09, "S": -0.13}, "charges_of_unlike_sites_e": {"N1": -1.3, "N2": -0.86, "N3": -0.87, "N4": -1.32}, "mean_basin_volumes_Å3": {"C": 7.1, "H": 3.1, "N": 13.9, "S": 31.1}}, "ground_state": {"method": "r²SCAN+rVV10", "program": "our DFT code", "energy_above_hull_meV_per_atom": 111, "magnetic_order": "none"}, "notes_on_the_results": {"notes": ["The remaining notes are on the crystal's structure and ground state.", "Its volume ends 6% smaller than in the measured structure from which it began. The calculation leaves out thermal and zero-point expansion.", "Learned potentials relaxed some other structures of this formula and put them higher, and DFT didn't calculate them, so one may still be lower."]}, "run_times": {"this_property": ["Our DFT code, r²SCAN+rVV10 single point with Bader charges (56 atoms, 60 k-points): 19 s on 16 vCPUs (AMD EPYC)."]}}